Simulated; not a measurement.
{"formula": "K2Ni3S4", "space_group": "Fddd", "property": "dielectric response", "method": {"name": "r²SCAN perturbation theory, at 0 K", "program": "dft", "known_error": "In our tests against measurements, in r²SCAN, electronic permittivities over 5, in transition metals' compounds, were typically 16% too high (12 crystals), and static ones under 20 in those compounds were 13% off (10, mostly measured at room temperature)."}, "notes": ["In our tests on crystals that have gaps under 1.5 eV and no Pb or Bi, the electronic permittivity was up to 40% off.", "The indices and the reflectance, at normal incidence, hold well below the gap and above the vibrations, and the polarisability is by Clausius and Mossotti's relation. A single permittivity is a mean over directions, and the single index and the reflectance follow from the mean electronic permittivity. The principal indices are listed lowest first, and the birefringence is their spread.", "Tensors have x along a and y in the plane of a and b, and a Born tensor is that of the atom at its site's listed position, with a row for each direction of the field. An element's sites are numbered in the structure's order.", "The listed frequencies are harmonic, at Γ and transverse, with each degenerate set given once. Stability away from Γ wasn't calculated."], "caution": "Some of these results are doubtful; see the notes after them.", "structure": {"origin_choice": 2, "cell": {"a": 5.717, "b": 10.016, "c": 26.219}, "sites": [["K", "16g", 0.125, 0.125, 0.5458], ["Ni", "8a", 0.125, 0.125, 0.125], ["Ni", "16g", 0.125, 0.125, 0.3744], ["S", "32h", 0.121, 0.2912, 0.0699]], "relaxed_in": "r²SCAN", "starting_structure": "a measured one from the Crystallography Open Database"}, "values": {"static_permittivity": 9.63, "electronic_permittivity": 6.44, "ionic_permittivity": 3.18, "refractive_index": 2.54, "principal_refractive_indices": [2.113, 2.724, 2.729], "birefringence": 0.615, "reflectance_below_the_gap": 0.189, "electronic_polarisability_Å3_per_formula_unit": 28.9, "static_permittivity_tensor": [[10.4, 0, 0], [0, 10.5, 0], [0, 0, 8.02]], "electronic_permittivity_tensor": [[7.42, 0, 0], [0, 7.44, 0], [0, 0, 4.47]], "born_charges_e": [{"site": "K", "mean": 1.37, "tensor": [[1.44, -0.06, 0], [-0.06, 1.37, 0], [0, 0, 1.3]]}, {"site": "Ni1", "mean": 0.07, "tensor": [[-0.44, 0, 0], [0, 0.34, 0], [0, 0, 0.32]]}, {"site": "Ni2", "mean": 0.06, "tensor": [[0.12, -0.28, 0], [-0.27, -0.22, 0], [0, 0, 0.29]]}, {"site": "S", "mean": -0.73, "tensor": [[-0.67, 0, -0.08], [0, -0.66, 0.08], [-0.08, 0.01, -0.88]]}], "infrared_active_frequencies_cm-1": [89, 93, 93, 103, 109, 130, 166, 179, 179, 222, 241, 243, 295, 299, 304, 345, 348, 350, 367], "permittivity_that_each_adds": [0.01, 1.13, 0.04, 0.95, 0.94, 0.0, 0.0, 0.0, 0.0, 0.0, 0.0, 0.0, 0.0, 0.0, 0.0, 0.05, 0.03, 0.03, 0.0], "other_optical_frequencies_cm-1": [26, 31, 53, 88, 94, 105, 115, 120, 120, 121, 130, 164, 164, 166, 179, 180, 224, 242, 244, 293, 294, 295, 301, 305, 309, 310, 348, 351, 353, 370, 377, 378], "highest_polar_longitudinal_frequency_cm-1": 367}, "ground_state": {"method": "r²SCAN", "program": "dft", "energy_above_hull_meV_per_atom": 0, "magnetic_order": "none"}, "notes_on_the_results": {"notes": ["The k-mesh may be coarse for the vibrations. It wasn't refined further, since a small error in their forces would change the static permittivity by under 4%.", "The least direct gap is only 1.09 eV in r²SCAN, whose gaps are usually too narrow, so the electronic permittivity and the figures that grow with it may be too large. In our tests r²SCAN's ε∞ was 7% above measurement in GaAs, but 29% in Cu₂O, whose band edge has d states.", "Of the 3.18 that the ions add to the mean permittivity, 1.13 comes from the vibration at 93 cm⁻¹ (kinetic energy 79% K and 11% Ni), 0.95 from that at 103 cm⁻¹ (80% K and 12% Ni) and 0.94 from that at 109 cm⁻¹ (79% K and 12% Ni). The polar vibrations' mean frequency, weighted by what each adds and taken over inverse squares, is 102 cm⁻¹.", "The lowest optical vibration's kinetic energy is 47% Ni, 33% S and 21% K, and the highest one's 100% S.", "The structure's symmetry forbids piezoelectricity.", "The remaining notes are on the crystal's structure and ground state.", "At its size, the gap in r²SCAN is typically 20 to 40% too narrow, by our tests, and can be under half the real one."]}, "run_times": {"this_property": ["r²SCAN DFPT Γ-point phonons, permittivity and Born charges with their ground state (18 atoms, 72 k-points, further k-points of its own for the field's response): 3.1 min on 16 vCPUs (Intel Xeon)."]}}